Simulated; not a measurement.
{"fragment": "Ti(N(CH3)2)2Cl2", "formula": "TiC4H12N2Cl2", "covered_by": "N(CH3)2*, 4 in the cell, or 2.9 a nm²", "face": "Al₃Ti(110)", "about": "Part of a network of reactions for the thermal atomic layer deposition of Al3Ti on itself. The slab was cut from the crystal at rev-vdW-DF2's lattice (a = 3.833, c = 8.610 Å), and is 8.1 Å thick, with its lowest 57% of atoms held and Al outermost. In rev-vdW-DF2 it had the lowest surface energy of 23 endings of 9 low-index faces that aren't polar, each in its smallest cell, at chemical potentials midway between those of the film's equilibria with its two neighbouring solids. In rev-vdW-DF2's tests of this slab with Cl, CO and an adatom, a finer k-mesh than the energies' moved an energy of adsorption by up to 0.03 eV (1.9%), a wider cell (where the site was the same) by 0.007 eV (0.5%), and more held layers by 0.07 eV (4.5%), where the percentages are of those energies' mean size.", "method": "Plane-wave PAW DFT in our DFT code. rev-vdW-DF2 made the structures and vibrations, from starts that learned potentials proposed, and r²SCAN+rVV10, optB88-vdW and RPBE are single points on those structures. optB88-vdW is close kin to rev-vdW-DF2, so their agreement shows little. RPBE has no dispersion, so it binds large fragments too weakly, to the slab and to each other. A star marks what is adsorbed. Energies are electronic, with no zero-point energy unless they say so. PET-MAD ran with D3 dispersion. The slab is Al66Ti18, with its lowest 48 atoms held, in a cell of 1.40 nm² by 30 Å, with a dipole correction. Its k-mesh is 2×2 shifted for structures and 3×3 shifted for energies, which are extrapolated from a Gaussian smearing of 0.2 eV. Each energy had a search for lower electronic states. rev-vdW-DF2's also tested for a magnet, and the other methods have spin only where it found one. In a bond or a structure the slab's atoms are marked (s) and the layer's (l), and z is from the slab's highest atom under the layer alone. Atoms count as bonded within 1.22 times the sum of their covalent radii plus 0.1 Å, and hollows of different stacking aren't told apart. Wavenumbers are with the slab held still, so by the reduced mass the stretch of a bond to one of its atoms is too low, by up to about half where that atom is much the lighter. The layer is held still too, so the stretch of a heavy atom's bond to one of its light atoms can be several times too low. The layer's copies are spectators, and whatever the equation names is added to them. Every structure has that same count, which stay whole on the slab but are arranged anew, and its energy is taken against the layer alone, as its own search arranged it, which needn't be the lowest way. What is added can squeeze the spectators into the rest of a small cell, which can cost more than on a wide face at this coverage. Only a metal atom that is added, bare or in a complex, may bond to spectators, and not if one of its ligands is their like. Any other bond to one counts as another species, and so as another step. Whether such a layer would form, or last at a process's temperature, isn't tested here.", "the_layer_alone_in_rev-vdW-DF2": {"copies_by_their_bonds": {"N to 2 Al": 4}}, "known_errors": ["Against 9 binding energies of H, O and small molecules on Ru, Rh and Ir, derived from measurements, the mean absolute error was 0.33 eV (29% of the mean size) in rev-vdW-DF2, 0.49 (43%) in r²SCAN+rVV10, 0.33 (29%) in optB88-vdW and 0.29 (25%) in RPBE. In rev-vdW-DF2, all of them were too strong. RPBE's error is mostly that of NH₃ and two alkanes, which it binds too weakly or not at all. In rev-vdW-DF2, 7 differences between them of over 0.2 eV (0.61 on average) were 25% off, and 100% had the right sign. So rev-vdW-DF2 missed our pass mark (0.2 eV and 25%, with differences under 50% off and 85% right in sign). Trends between faces are barely tested. No measured case had a halogen, a precursor or a large ligand, or was on Mo or a compound.", "In all 26 whole reactions that were checked against tabulated enthalpies (of metal halides, carbonyls and RuO₄), all four methods put the way from the gaseous precursor to the film too far uphill, by a mean 1.6 to 1.9 eV a molecule (47% to 57% of the mean size). Their spread doesn't show this error, and how it's shared among the steps is unknown.", "That check is of clean faces. Among spectators only two values were checked, water's binding among O on Ru and CO's barrier to burning among O on Rh (with 0.44 of a layer, against the measured 0.5), and the mean absolute error was 0.18 eV (20% of the mean size) in rev-vdW-DF2, 0.33 (37%) in r²SCAN+rVV10, 0.18 (21%) in optB88-vdW and 0.27 (30%) in RPBE. These are too few for a pass.", "A lower arrangement may exist. A fragment that is no step's reactant has seldom had such a start.", "Of 161 random states and tops on covered faces, a search twice as long from another seed found one lower by over 0.1 eV for 29 (18%), by 1.12 eV at most, and only a higher one for 25. It found one for 1 of the 2 that had none.", "In 14 random cases with no spin in the narrower cells, VASP's r²SCAN+rVV10 gave the saddles' heights over their two ends within 0.008 eV of this program's on average (1.0% of their mean size), and 0.04 eV at worst."], "search": "The learned potential PET-MAD relaxed 56 starts, and then 48 changes to the lowest. The starts brought the free molecule down onto the layer or into a hole in it, or took its poses from the clean face, so a lower form may lie behind a barrier. Some were set aside, as it broke up (1 start); one of the slab's atoms left its site (1 start). Another learned potential relaxed the lowest again. DFT relaxed 6 of the proposed structures.", "reaction": "Ti(N(CH3)2)2Cl2(g) → Ti(N(CH3)2)2Cl2*", "its_energy_eV": {"covered": {"rev-vdW-DF2": -0.65, "r²SCAN+rVV10": -0.8, "optB88-vdW": -0.83, "RPBE": 2.22, "range": "3.05 eV, 271% of their mean size (0.18 eV without RPBE)", "signs": "differ, but only by RPBE's"}, "clean": {"rev-vdW-DF2": -2.17, "r²SCAN+rVV10": -2.3, "optB88-vdW": -2.23, "RPBE": -0.17}}, "rise_from_the_clean_face_eV": {"rev-vdW-DF2": 1.52, "r²SCAN+rVV10": 1.5, "optB88-vdW": 1.4, "RPBE": 2.38, "range": "0.98 eV, 58% of their mean size (0.12 eV without RPBE)", "signs": "agree"}, "entrance": "PET-MAD pressed the molecule through the layer onto the slab and lifted it off in several ways, and DFT relaxed only the highest point of the lowest one or two, with the height of its centre held and springs that keep its bonds from stretching far, which can raise it. A point whose layer then moved by over 0.8 Å is passed over, so the easiest way in may be lower. It lay 5.0 Å from the slab, and at -0.20 eV against the free molecule in rev-vdW-DF2. So no clear barrier over the gas was seen, but the potential may hide one further in.", "in_rev-vdW-DF2": {"bonded": "Ti to 4 Al and 1 Ti; N to 1 Al; Cl to 1 Al (×2)", "bonded_on_the_clean_face": "Ti to 4 Al and 1 Ti; N to 1 Al (×2); Cl to 1 Al (×2)", "bonds_to_the_slab_Å": {"Ti1–Al(s)": [2.96, 3.07, 3.12, 3.19], "Ti1–Ti(s)": [3.03], "N6–Al(s)": [2.06], "Cl20–Al(s)": [2.43], "Cl21–Al(s)": [2.34]}, "own_bonds_Å": {"Ti1–N6": 2.17, "C2–N6": 1.47, "N6–C7": 1.47, "Ti1–C11": 2.63, "Ti1–N15": 1.92, "C11–N15": 1.46, "N15–C16": 1.44, "Ti1–Cl20": 2.5, "Ti1–Cl21": 2.61}, "bader_charge_e": "not given, as its basins were doubtful", "work_function_eV": {"the_layer_alone": 3.23, "with_it": 3.14}, "to_the_nearest_spectators_Å": ["H3–H(l) 2.09", "H3–H(l) 2.42", "Cl20–H(l) 2.76"], "structure_Å": "Ti1 0.00 0.00 1.75; C2 1.40 2.32 3.24; H3 2.17 3.11 3.24; H4 1.49 1.80 4.21; H5 0.41 2.76 3.18; N6 1.64 1.37 2.14; C7 2.98 0.84 2.39; H8 3.02 0.33 3.37; H9 3.28 0.12 1.62; H10 3.73 1.66 2.41; C11 -0.78 0.34 4.24; H12 -0.57 1.13 4.98; H13 0.14 -0.28 4.15; H14 -1.57 -0.33 4.64; N15 -1.18 0.91 2.96; C16 -2.35 1.73 3.15; H17 -3.18 1.16 3.61; H18 -2.71 2.14 2.19; H19 -2.13 2.59 3.82; Cl20 1.57 -1.84 2.38; Cl21 -1.59 -2.00 2.28; Ti(s) 0.09 -0.06 -1.28; Al(s) 1.51 2.01 0.18; Al(s) -1.28 -2.21 -0.04; Al(s) -1.25 2.09 -0.12; Al(s) 1.51 -2.18 -0.02; H(l) 1.71 4.98 2.42; H(l) 3.90 4.55 2.34; H(l) 0.30 -4.19 1.68"}, "run_times": ["a search for a fragment's layers with the learned potential PET-MAD (174 atoms): 5,195 s on 16 vCPUs (AMD EPYC).", "anneals by molecular dynamics, and relaxations with a learned potential, and not DFT (120 atoms): 124 s on one shared H100.", "relaxations with a learned potential, and not DFT, 2 runs (120 to 141 atoms): 1 to 2 s each on one shared H100.", "rev-vdW-DF2 relaxation of a slab in our DFT code, 11 runs (120 to 141 atoms): 70 to 478 s each on 16 vCPUs (AMD EPYC, Intel Xeon).", "rev-vdW-DF2 single point on a slab in our DFT code, with a search for lower electronic states, 8 runs (120 to 141 atoms): 27 to 1,054 s each on 16 vCPUs (AMD EPYC, Intel Xeon).", "a search for a fragment's poses with the learned potential PET-MAD (105 atoms): 1,803 s on 16 vCPUs (Intel Xeon).", "a search for a fragment's poses among spectators with the learned potential PET-MAD (141 atoms): 1,633 s on 16 vCPUs (AMD EPYC).", "r²SCAN+rVV10 single point on a slab in our DFT code, with a search for lower electronic states, 4 runs (120 to 141 atoms): 130 to 289 s each on 16 vCPUs (AMD EPYC, Intel Xeon).", "optB88-vdW single point on a slab in our DFT code, with a search for lower electronic states, 4 runs (120 to 141 atoms): 58 to 132 s each on 16 vCPUs (AMD EPYC, Intel Xeon).", "RPBE single point on a slab in our DFT code, with a search for lower electronic states, 4 runs (120 to 141 atoms): 43 to 69 s each on 16 vCPUs (AMD EPYC, Intel Xeon).", "rev-vdW-DF2 force constants of an adsorbate by finite differences in our DFT code, 4 runs (141 atoms): 443 to 577 s each on 16 vCPUs (AMD EPYC).", "rev-vdW-DF2 relaxation with a molecule's height held in our DFT code, with the learned potential PET-MAD choosing the steps, 2 runs (141 atoms): 462 to 1,076 s each on 16 vCPUs (AMD EPYC, Intel Xeon)."]}